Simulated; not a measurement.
{"material": "amorphous Mg₀.₉Al₀.₁O₀.₆₄N₀.₂₇ on 4H-SiC", "family": "amorphous insulators on GaN and silicon carbide", "design": {"channel": "4H-SiC", "host": "Mg", "guest": "Al", "share": 0.1, "nitrogen": 0.3}, "what": "one periodic stack of amorphous Mg₀.₉Al₀.₁O₀.₆₄N₀.₂₇ and 4H-SiC(0001), with two interfaces", "formula": "Al7Mg63C120H24N23O51Si120", "method": "Quenched from the melt with the learned potential PET-MAD, and partly relaxed in r²SCAN with the channel's inner planes held. The barriers use this stack's line-up, HSE06 edges for the channel, and dielectric-dependent PBE0 edges for the vibrating glass. The channel is two mirrored halves, whose backs are capped with hydrogen and face each other across a gap.", "check_against_measurements": {"summary": "Barriers for holes were compared with 18 photoemission values from three groups, mostly of simple oxides on GaN. A change of insulator within one group's values was 0.63 eV off, against 1.03 eV for predicting no change, but among the metal oxides alone it was hardly better than predicting no change. Barriers for electrons failed the same check (1.6 eV off, no better than no change), and oxynitrides, the interface's own dipole and the other properties are unchecked.", "properties": {"barrier for holes": {"bar": "missed, with an error in a change of 0.63 eV, where 0.5 was allowed and predicting no change gives 1.03", "least_change_taken_as_resolved": "0.65 eV"}}, "failed": {"barrier for electrons": "an error in a change of 1.63 eV, against a bar of 0.50 and 1.60 for predicting no change"}}, "known_limit": "Against 12 measured cases on GaN and SiC, ten of this method's conduction edges were within about 0.8 eV, as often high as low. MgO's was about 3 eV too low, and that of an oxide of Al and Ti 1.5 eV too high. So a change in the barrier for electrons between insulators was no better than predicting none.", "caveats": ["By our own rule, a cell is partly crystallised if its cations' strongest Bragg peak is over half a perfect crystal's. Glassy ones have 0.15 to 0.4 of it, and some lie between.", "The hybrid's gaps of these glasses can miss those of real films by about 2 eV either way. Silica's is 9.9 eV against a measured 8.9 (Afanas'ev and Stesmans, 2000), and MgO's barriers on GaN are 2.3 eV for holes and 0.1 for electrons, against a measured 1.2 and 2.8 (Supardan and colleagues, 2019)."], "why_null": "On GaN, this method put the conduction edge about 3 eV too low for MgO, and 1.5 eV too high for an oxide of Al and Ti, so it gives no barrier for electrons for insulators like those.", "quench_ps": 13.8, "partly_crystallised": false, "strongest_bragg_peak_of_the_cations": 0.305, "barriers_ev": {"electrons": null, "holes": 0.903}, "r2scan_gap_at_one_k_point_ev": 0.724, "largest_force_left_ev_angstrom": 0.783, "structure_from_learned_potential": {"lattice_angstrom": [[9.228, 5.328, 0.0], [-9.228, 5.328, 0.0], [0.0, 0.0, 47.3]], "sites_fractional": [["Si", 0.0014, 0.5043, 0.5803], ["Si", 0.1678, 0.8369, 0.5816], ["Si", 0.9966, 0.9985, 0.5793], ["Si", 0.1646, 0.3312, 0.5812], ["Si", 0.3335, 0.6711, 0.5793], ["Si", 0.3331, 0.1681, 0.5795], ["Si", 0.4967, 0.5022, 0.5795], ["Si", 0.663, 0.8346, 0.5795], ["Si", 0.4994, 0.0075, 0.58], ["Si", 0.6684, 0.337, 0.579], ["Si", 0.8347, 0.6696, 0.5798], ["Si", 0.8321, 0.1696, 0.5789], ["C", 0.1667, 0.6687, 0.5663], ["C", 0.3319, 0.003, 0.5655], ["C", 0.1646, 0.1658, 0.5663], ["C", 0.3311, 0.5012, 0.5663], ["C", 0.4995, 0.8367, 0.5659], ["C", 0.5, 0.3365, 0.5663], ["C", 0.6658, 0.6683, 0.5665], ["C", 0.8308, 0.0004, 0.5662], ["C", 0.6679, 0.1718, 0.5653], ["C", 0.8347, 0.5034, 0.5662], ["C", 0.9988, 0.8343, 0.566], ["C", 0.0008, 0.3366, 0.5665], ["Si", 0.1667, 0.6671, 0.5266], ["Si", 0.3326, 0.0003, 0.5265], ["Si", 0.1663, 0.1662, 0.5265], ["Si", 0.3325, 0.5, 0.5265], ["Si", 0.4996, 0.8338, 0.5264], ["Si", 0.4998, 0.3335, 0.5263], ["Si", 0.6665, 0.6669, 0.5264], ["Si", 0.8328, 0.0004, 0.5262], ["Si", 0.6671, 0.1675, 0.526], ["Si", 0.834, 0.5007, 0.5263], ["Si", 0.0002, 0.8335, 0.5265], ["Si", 1.0, 0.3338, 0.5266], ["C", 0.1667, 0.5, 0.5129], ["C", 0.3333, 0.8333, 0.5129], ["C", 0.1667, 1.0, 0.5129], ["C", 0.3333, 0.3333, 0.5129], ["C", 0.5, 0.6667, 0.5129], ["C", 0.5, 0.1667, 0.5129], ["C", 0.6667, 0.5, 0.5129], ["C", 0.8333, 0.8333, 0.5129], ["C", 0.6667, 1.0, 0.5129], ["C", 0.8333, 0.3333, 0.5129], ["C", 0.0, 0.6667, 0.5129], ["C", 0.0, 0.1667, 0.5129], ["Si", 0.1667, 0.5, 0.4729], ["Si", 0.3333, 0.8333, 0.4729], ["Si", 0.1667, 1.0, 0.4729], ["Si", 0.3333, 0.3333, 0.4729], ["Si", 0.5, 0.6667, 0.4729], ["Si", 0.5, 0.1667, 0.4729], ["Si", 0.6667, 0.5, 0.4729], ["Si", 0.8333, 0.8333, 0.4729], ["Si", 0.6667, 1.0, 0.4729], ["Si", 0.8333, 0.3333, 0.4729], ["Si", 0.0, 0.6667, 0.4729], ["Si", 0.0, 0.1667, 0.4729], ["C", 0.1667, 0.6667, 0.4596], ["C", 0.3333, 0.0, 0.4596], ["C", 0.1667, 0.1667, 0.4596], ["C", 0.3333, 0.5, 0.4596], ["C", 0.5, 0.8333, 0.4596], ["C", 0.5, 0.3333, 0.4596], ["C", 0.6667, 0.6667, 0.4596], ["C", 0.8333, 0.0, 0.4596], ["C", 0.6667, 0.1667, 0.4596], ["C", 0.8333, 0.5, 0.4596], ["C", 0.0, 0.8333, 0.4596], ["C", 0.0, 0.3333, 0.4596], ["Si", 0.1667, 0.6667, 0.4197], ["Si", 0.3333, 0.0, 0.4197], ["Si", 0.1667, 0.1667, 0.4197], ["Si", 0.3333, 0.5, 0.4197], ["Si", 0.5, 0.8333, 0.4197], ["Si", 0.5, 0.3333, 0.4197], ["Si", 0.6667, 0.6667, 0.4197], ["Si", 0.8333, 0.0, 0.4197], ["Si", 0.6667, 0.1667, 0.4197], ["Si", 0.8333, 0.5, 0.4197], ["Si", 0.0, 0.8333, 0.4197], ["Si", 0.0, 0.3333, 0.4197], ["C", 1.0, 0.5, 0.4065], ["C", 0.1667, 0.8333, 0.4065], ["C", 0.0, 0.0, 0.4065], ["C", 0.1667, 0.3333, 0.4065], ["C", 0.3333, 0.6667, 0.4065], ["C", 0.3333, 0.1667, 0.4065], ["C", 0.5, 0.5, 0.4065], ["C", 0.6667, 0.8333, 0.4065], ["C", 0.5, 1.0, 0.4065], ["C", 0.6667, 0.3333, 0.4065], ["C", 0.8333, 0.6667, 0.4065], ["C", 0.8333, 0.1667, 0.4065], ["Si", 1.0, 0.5, 0.3664], ["Si", 0.1667, 0.8333, 0.3664], ["Si", 0.0, 0.0, 0.3664], ["Si", 0.1667, 0.3333, 0.3664], ["Si", 0.3333, 0.6667, 0.3664], ["Si", 0.3333, 0.1667, 0.3664], ["Si", 0.5, 0.5, 0.3664], ["Si", 0.6667, 0.8333, 0.3664], ["Si", 0.5, 1.0, 0.3664], ["Si", 0.6667, 0.3333, 0.3664], ["Si", 0.8333, 0.6667, 0.3664], ["Si", 0.8333, 0.1667, 0.3664], ["C", 0.1667, 0.6667, 0.3531], ["C", 0.3333, 0.0, 0.3531], ["C", 0.1667, 0.1667, 0.3531], ["C", 0.3333, 0.5, 0.3531], ["C", 0.5, 0.8333, 0.3531], ["C", 0.5, 0.3333, 0.3531], ["C", 0.6667, 0.6667, 0.3531], ["C", 0.8333, 0.0, 0.3531], ["C", 0.6667, 0.1667, 0.3531], ["C", 0.8333, 0.5, 0.3531], ["C", 0.0, 0.8333, 0.3531], ["C", 0.0, 0.3333, 0.3531], ["H", 0.1667, 0.6667, 0.3305], ["H", 0.3333, 0.0, 0.3305], ["H", 0.1667, 0.1667, 0.3305], ["H", 0.3333, 0.5, 0.3305], ["H", 0.5, 0.8333, 0.3305], ["H", 0.5, 0.3333, 0.3305], ["H", 0.6667, 0.6667, 0.3305], ["H", 0.8333, 0.0, 0.3305], ["H", 0.6667, 0.1667, 0.3305], ["H", 0.8333, 0.5, 0.3305], ["H", 0.0, 0.8333, 0.3305], ["H", 0.0, 0.3333, 0.3305], ["Si", 0.0032, 0.5063, 0.9986], ["Si", 0.1711, 0.8422, 1.0], ["Si", 0.9995, 0.0108, 0.9978], ["Si", 0.1696, 0.3404, 0.9997], ["Si", 0.3445, 0.6754, 0.9977], ["Si", 0.3305, 0.1737, 0.9982], ["Si", 0.5044, 0.5065, 0.9999], ["Si", 0.6726, 0.8469, 0.9996], ["Si", 0.5015, 0.0093, 0.0001], ["Si", 0.6651, 0.3395, 0.0016], ["Si", 0.8427, 0.6758, 0.9983], ["Si", 0.8369, 0.1823, 0.9983], ["C", 0.1725, 0.674, 0.0122], ["C", 0.3349, 0.0071, 0.0135], ["C", 0.1663, 0.1733, 0.0136], ["C", 0.3381, 0.5066, 0.0131], ["C", 0.5043, 0.8425, 0.0133], ["C", 0.5002, 0.3395, 0.0138], ["C", 0.6728, 0.6755, 0.0122], ["C", 0.835, 0.0114, 0.0133], ["C", 0.6669, 0.1742, 0.0138], ["C", 0.8348, 0.5062, 0.0134], ["C", 0.0037, 0.8413, 0.0128], ["C", 0.005, 0.3426, 0.0136], ["Si", 0.1673, 0.6671, 0.0523], ["Si", 0.3334, 0.0011, 0.0529], ["Si", 0.1662, 0.1676, 0.0527], ["Si", 0.334, 0.5009, 0.0528], ["Si", 0.5006, 0.8348, 0.0528], ["Si", 0.4995, 0.3341, 0.0532], ["Si", 0.6682, 0.6683, 0.0525], ["Si", 0.8339, 0.0024, 0.0526], ["Si", 0.6668, 0.1675, 0.0532], ["Si", 0.8344, 0.5013, 0.053], ["Si", 0.0005, 0.8348, 0.0525], ["Si", 0.0008, 0.3347, 0.0529], ["C", 0.1667, 0.5, 0.0664], ["C", 0.3333, 0.8333, 0.0664], ["C", 0.1667, 1.0, 0.0664], ["C", 0.3333, 0.3333, 0.0664], ["C", 0.5, 0.6667, 0.0664], ["C", 0.5, 0.1667, 0.0664], ["C", 0.6667, 0.5, 0.0664], ["C", 0.8333, 0.8333, 0.0664], ["C", 0.6667, 1.0, 0.0664], ["C", 0.8333, 0.3333, 0.0664], ["C", 0.0, 0.6667, 0.0664], ["C", 0.0, 0.1667, 0.0664], ["Si", 0.1667, 0.5, 0.1065], ["Si", 0.3333, 0.8333, 0.1065], ["Si", 0.1667, 1.0, 0.1065], ["Si", 0.3333, 0.3333, 0.1065], ["Si", 0.5, 0.6667, 0.1065], ["Si", 0.5, 0.1667, 0.1065], ["Si", 0.6667, 0.5, 0.1065], ["Si", 0.8333, 0.8333, 0.1065], ["Si", 0.6667, 1.0, 0.1065], ["Si", 0.8333, 0.3333, 0.1065], ["Si", 0.0, 0.6667, 0.1065], ["Si", 0.0, 0.1667, 0.1065], ["C", 0.1667, 0.6667, 0.1198], ["C", 0.3333, 0.0, 0.1198], ["C", 0.1667, 0.1667, 0.1198], ["C", 0.3333, 0.5, 0.1198], ["C", 0.5, 0.8333, 0.1198], ["C", 0.5, 0.3333, 0.1198], ["C", 0.6667, 0.6667, 0.1198], ["C", 0.8333, 0.0, 0.1198], ["C", 0.6667, 0.1667, 0.1198], ["C", 0.8333, 0.5, 0.1198], ["C", 0.0, 0.8333, 0.1198], ["C", 0.0, 0.3333, 0.1198], ["Si", 0.1667, 0.6667, 0.1597], ["Si", 0.3333, 0.0, 0.1597], ["Si", 0.1667, 0.1667, 0.1597], ["Si", 0.3333, 0.5, 0.1597], ["Si", 0.5, 0.8333, 0.1597], ["Si", 0.5, 0.3333, 0.1597], ["Si", 0.6667, 0.6667, 0.1597], ["Si", 0.8333, 0.0, 0.1597], ["Si", 0.6667, 0.1667, 0.1597], ["Si", 0.8333, 0.5, 0.1597], ["Si", 0.0, 0.8333, 0.1597], ["Si", 0.0, 0.3333, 0.1597], ["C", 1.0, 0.5, 0.1729], ["C", 0.1667, 0.8333, 0.1729], ["C", 0.0, 0.0, 0.1729], ["C", 0.1667, 0.3333, 0.1729], ["C", 0.3333, 0.6667, 0.1729], ["C", 0.3333, 0.1667, 0.1729], ["C", 0.5, 0.5, 0.1729], ["C", 0.6667, 0.8333, 0.1729], ["C", 0.5, 1.0, 0.1729], ["C", 0.6667, 0.3333, 0.1729], ["C", 0.8333, 0.6667, 0.1729], ["C", 0.8333, 0.1667, 0.1729], ["Si", 1.0, 0.5, 0.2129], ["Si", 0.1667, 0.8333, 0.2129], ["Si", 0.0, 0.0, 0.2129], ["Si", 0.1667, 0.3333, 0.2129], ["Si", 0.3333, 0.6667, 0.2129], ["Si", 0.3333, 0.1667, 0.2129], ["Si", 0.5, 0.5, 0.2129], ["Si", 0.6667, 0.8333, 0.2129], ["Si", 0.5, 1.0, 0.2129], ["Si", 0.6667, 0.3333, 0.2129], ["Si", 0.8333, 0.6667, 0.2129], ["Si", 0.8333, 0.1667, 0.2129], ["C", 0.1667, 0.6667, 0.2263], ["C", 0.3333, 0.0, 0.2263], ["C", 0.1667, 0.1667, 0.2263], ["C", 0.3333, 0.5, 0.2263], ["C", 0.5, 0.8333, 0.2263], ["C", 0.5, 0.3333, 0.2263], ["C", 0.6667, 0.6667, 0.2263], ["C", 0.8333, 0.0, 0.2263], ["C", 0.6667, 0.1667, 0.2263], ["C", 0.8333, 0.5, 0.2263], ["C", 0.0, 0.8333, 0.2263], ["C", 0.0, 0.3333, 0.2263], ["H", 0.1667, 0.6667, 0.2489], ["H", 0.3333, 0.0, 0.2489], ["H", 0.1667, 0.1667, 0.2489], ["H", 0.3333, 0.5, 0.2489], ["H", 0.5, 0.8333, 0.2489], ["H", 0.5, 0.3333, 0.2489], ["H", 0.6667, 0.6667, 0.2489], ["H", 0.8333, 0.0, 0.2489], ["H", 0.6667, 0.1667, 0.2489], ["H", 0.8333, 0.5, 0.2489], ["H", 0.0, 0.8333, 0.2489], ["H", 0.0, 0.3333, 0.2489], ["O", 0.8436, 0.4309, 0.9191], ["O", 0.6481, 0.6733, 0.9088], ["N", 0.9872, 0.6813, 0.6738], ["Mg", 0.5268, 0.199, 0.842], ["Mg", 0.1744, 0.68, 0.6385], ["O", 0.0345, 0.561, 0.7554], ["Mg", 0.9379, 0.6427, 0.7805], ["O", 0.2593, 0.8452, 0.7893], ["O", 0.9786, 0.1742, 0.6667], ["Mg", 0.5314, 0.0589, 0.8911], ["Mg", 0.4555, 0.559, 0.7235], ["Mg", 0.5209, 0.8691, 0.9424], ["O", 0.729, 0.596, 0.7891], ["O", 0.3055, 0.6287, 0.7308], ["O", 0.3591, 0.0548, 0.8642], ["O", 0.6886, 0.0245, 0.6588], ["O", 0.1705, 0.0093, 0.9149], ["Mg", 0.9779, 0.4941, 0.6839], ["Mg", 0.8731, 0.8487, 0.7464], ["Mg", 0.8505, 0.1943, 0.8923], ["Mg", 0.493, 0.5273, 0.8861], ["Mg", 0.1041, 0.4515, 0.734], ["O", 0.0317, 0.8195, 0.7546], ["O", 0.3447, 0.8678, 0.9145], ["Mg", 0.6227, 0.6886, 0.7731], ["Mg", 0.4132, 0.0849, 0.7441], ["Mg", 0.6669, 0.6613, 0.6363], ["N", 0.2349, 0.4527, 0.8212], ["Mg", 0.2095, 0.7029, 0.9453], ["Mg", 0.3384, 0.0256, 0.9416], ["Mg", 0.7853, 0.6638, 0.6875], ["Mg", 0.8434, 0.0464, 0.9421], ["Mg", 0.6583, 0.8333, 0.8876], ["Mg", 0.5087, 0.3406, 0.6357], ["N", 0.1276, 0.3217, 0.7624], ["Mg", 0.2982, 0.6948, 0.8905], ["Mg", 0.2132, 0.9029, 0.8883], ["Mg", 0.7207, 0.0583, 0.8399], ["Mg", 0.6511, 0.1781, 0.6384], ["Mg", 0.861, 0.364, 0.8405], ["Mg", 0.1556, 0.5683, 0.8364], ["O", 0.8314, 0.6673, 0.6147], ["Mg", 0.0119, 0.3471, 0.6377], ["Mg", 0.6798, 0.3774, 0.8871], ["Mg", 0.822, 0.5034, 0.6396], ["Mg", 0.6639, 0.1846, 0.9428], ["O", 0.6695, 0.3542, 0.9662], ["Mg", 0.9383, 0.1496, 0.7792], ["N", 0.1613, 0.3231, 0.6166], ["O", 0.6751, 0.8516, 0.9648], ["O", 0.6034, 0.2998, 0.8049], ["N", 0.5213, 0.3912, 0.8577], ["Al", 0.8454, 0.4945, 0.9537], ["O", 0.0247, 0.392, 0.8646], ["O", 0.7249, 0.8764, 0.8462], ["Mg", 0.5168, 0.7654, 0.8336], ["Mg", 0.6888, 0.49, 0.8275], ["O", 0.6599, 0.8291, 0.6146], ["O", 0.1491, 0.553, 0.9171], ["O", 0.2882, 0.1424, 0.765], ["Mg", 0.5079, 0.8649, 0.6337], ["Mg", 0.8314, 0.9901, 0.6386], ["O", 0.3069, 0.9215, 0.7176], ["O", 0.4949, 0.1702, 0.6662], ["O", 0.6711, 0.3447, 0.6138], ["O", 0.4923, 0.5051, 0.6147], ["N", 0.8379, 0.2103, 0.9638], ["O", 0.8455, 0.5534, 0.8625], ["N", 0.6731, 0.0057, 0.9115], ["Mg", 0.352, 0.3637, 0.8342], ["Mg", 0.1666, 0.3148, 0.6865], ["O", 0.7946, 0.8244, 0.6636], ["O", 0.8343, 0.3252, 0.6586], ["O", 0.5027, 0.0184, 0.9653], ["O", 0.5295, 0.2126, 0.9158], ["O", 0.0003, 0.2008, 0.9162], ["Mg", 0.3391, 0.5002, 0.9436], ["O", 0.5119, 0.5098, 0.9648], ["O", 0.6051, 0.2809, 0.7357], ["Mg", 0.8574, 0.8847, 0.8169], ["N", 0.9896, 0.0111, 0.9629], ["O", 0.9994, 0.5053, 0.6152], ["N", 0.703, 0.2137, 0.8644], ["O", 0.4514, 0.6853, 0.8714], ["N", 0.1659, 0.8363, 0.6164], ["Mg", 0.2947, 0.6816, 0.6922], ["O", 0.9162, 0.3386, 0.7116], ["Mg", 0.9979, 0.5295, 0.8898], ["N", 0.1748, 0.503, 0.668], ["O", 0.0131, 0.8357, 0.8197], ["Mg", 0.189, 0.7595, 0.7471], ["Mg", 0.3153, 0.503, 0.6341], ["Mg", 0.7037, 0.8904, 0.6917], ["Al", 0.4369, 0.8718, 0.7894], ["Mg", 0.0232, 0.8677, 0.9451], ["O", 0.1803, 0.2121, 0.854], ["Mg", 0.1515, 0.1444, 0.6343], ["N", 0.8541, 0.6673, 0.9615], ["N", 0.9691, 0.5379, 0.8144], ["Mg", 0.6658, 0.942, 0.7469], ["N", 0.5182, 0.9723, 0.8221], ["N", 0.8091, 0.9308, 0.7777], ["O", 0.4671, 0.7213, 0.7907], ["Mg", 0.4911, 0.0096, 0.6894], ["Mg", 0.4836, 0.3339, 0.9421], ["Mg", 0.5107, 0.3273, 0.6937], ["N", 0.3633, 0.6822, 0.9625], ["N", 0.3336, 0.3381, 0.7113], ["Mg", 0.6821, 0.6852, 0.9478], ["O", 0.1764, 0.8445, 0.9648], ["Mg", 0.3098, 0.2069, 0.8844], ["Mg", 0.0195, 0.3572, 0.9409], ["Mg", 0.1499, 0.9542, 0.7844], ["O", 0.5253, 0.9979, 0.7624], ["N", 0.6328, 0.4943, 0.6654], ["N", 0.6956, 0.0706, 0.712], ["O", 0.1715, 0.3509, 0.9649], ["Al", 0.7533, 0.2405, 0.7331], ["Al", 0.2751, 0.2901, 0.7489], ["Mg", 0.9955, 0.416, 0.785], ["O", 0.3369, 0.1809, 0.6145], ["O", 0.919, 0.2017, 0.8213], ["Al", 0.8266, 0.1835, 0.6824], ["Mg", 0.0028, 0.8326, 0.6397], ["O", 0.3589, 0.3731, 0.914], ["Mg", 0.3059, 0.5135, 0.782], ["N", 0.6696, 0.7504, 0.7262], ["Al", 0.0879, 0.2979, 0.8417], ["O", 0.8147, 0.2416, 0.7683], ["Mg", 0.6375, 0.1504, 0.7908], ["Mg", 0.1512, 0.8808, 0.69], ["Mg", 0.3046, 0.9036, 0.8348], ["O", 0.983, 0.9906, 0.6141], ["Mg", 0.1544, 0.1734, 0.939], ["O", 0.4481, 0.4663, 0.7637], ["Al", 0.9922, 0.6808, 0.8399], ["Mg", 0.5907, 0.398, 0.7702], ["N", 0.1608, 0.7299, 0.8615], ["N", 0.3267, 0.1783, 0.9637], ["Mg", 0.3313, 0.0121, 0.6375], ["N", 0.5034, 0.0229, 0.6144], ["O", 0.3416, 0.6762, 0.6145], ["O", 0.3723, 0.836, 0.6654], ["O", 0.1634, 0.0114, 0.661]]}, "structure_after_r2scan": {"lattice_angstrom": [[9.228, 5.328, 0.0], [-9.228, 5.328, 0.0], [0.0, 0.0, 47.3]], "sites_fractional": [["Si", 0.9968, 0.4996, 0.58], ["Si", 0.1647, 0.831, 0.582], ["Si", 0.9964, 0.9944, 0.5795], ["Si", 0.1638, 0.327, 0.5815], ["Si", 0.33, 0.6662, 0.5795], ["Si", 0.3294, 0.1637, 0.5796], ["Si", 0.4941, 0.4992, 0.5791], ["Si", 0.6601, 0.828, 0.5793], ["Si", 0.4936, 0.9995, 0.5807], ["Si", 0.6651, 0.3339, 0.5793], ["Si", 0.8314, 0.6645, 0.5799], ["Si", 0.8296, 0.1652, 0.5715], ["C", 0.1634, 0.6639, 0.5664], ["C", 0.329, 0.9986, 0.566], ["C", 0.1623, 0.1623, 0.5664], ["C", 0.3282, 0.4975, 0.5664], ["C", 0.4972, 0.8325, 0.5663], ["C", 0.4972, 0.3325, 0.5666], ["C", 0.6641, 0.6642, 0.5663], ["C", 0.8292, 0.9965, 0.5664], ["C", 0.6632, 0.1665, 0.5658], ["C", 0.8314, 0.4988, 0.5662], ["C", 0.9966, 0.8301, 0.5664], ["C", 0.9987, 0.3325, 0.5665], ["Si", 0.1662, 0.6667, 0.5267], ["Si", 0.3317, 0.999, 0.5267], ["Si", 0.1665, 0.1655, 0.5266], ["Si", 0.3324, 0.4994, 0.5266], ["Si", 0.4987, 0.8326, 0.5265], ["Si", 0.4994, 0.3333, 0.5265], ["Si", 0.6658, 0.6658, 0.5264], ["Si", 0.8326, 0.9987, 0.5254], ["Si", 0.6654, 0.1667, 0.5254], ["Si", 0.8333, 0.5006, 0.5263], ["Si", 0.0004, 0.8329, 0.5267], ["Si", 0.0008, 0.3342, 0.5257], ["C", 0.1667, 0.5, 0.5129], ["C", 0.3333, 0.8333, 0.5129], ["C", 0.1667, 1.0, 0.5129], ["C", 0.3333, 0.3333, 0.5129], ["C", 0.5, 0.6667, 0.5129], ["C", 0.5, 0.1667, 0.5129], ["C", 0.6667, 0.5, 0.5129], ["C", 0.8333, 0.8333, 0.5129], ["C", 0.6667, 1.0, 0.5129], ["C", 0.8333, 0.3333, 0.5129], ["C", 0.0, 0.6667, 0.5129], ["C", 0.0, 0.1667, 0.5129], ["Si", 0.1667, 0.5, 0.4729], ["Si", 0.3333, 0.8333, 0.4729], ["Si", 0.1667, 1.0, 0.4729], ["Si", 0.3333, 0.3333, 0.4729], ["Si", 0.5, 0.6667, 0.4729], ["Si", 0.5, 0.1667, 0.4729], ["Si", 0.6667, 0.5, 0.4729], ["Si", 0.8333, 0.8333, 0.4729], ["Si", 0.6667, 1.0, 0.4729], ["Si", 0.8333, 0.3333, 0.4729], ["Si", 0.0, 0.6667, 0.4729], ["Si", 0.0, 0.1667, 0.4729], ["C", 0.1667, 0.6667, 0.4596], ["C", 0.3333, 0.0, 0.4596], ["C", 0.1667, 0.1667, 0.4596], ["C", 0.3333, 0.5, 0.4596], ["C", 0.5, 0.8333, 0.4596], ["C", 0.5, 0.3333, 0.4596], ["C", 0.6667, 0.6667, 0.4596], ["C", 0.8333, 0.0, 0.4596], ["C", 0.6667, 0.1667, 0.4596], ["C", 0.8333, 0.5, 0.4596], ["C", 0.0, 0.8333, 0.4596], ["C", 0.0, 0.3333, 0.4596], ["Si", 0.1667, 0.6667, 0.4197], ["Si", 0.3333, 0.0, 0.4197], ["Si", 0.1667, 0.1667, 0.4197], ["Si", 0.3333, 0.5, 0.4197], ["Si", 0.5, 0.8333, 0.4197], ["Si", 0.5, 0.3333, 0.4197], ["Si", 0.6667, 0.6667, 0.4197], ["Si", 0.8333, 0.0, 0.4197], ["Si", 0.6667, 0.1667, 0.4197], ["Si", 0.8333, 0.5, 0.4197], ["Si", 0.0, 0.8333, 0.4197], ["Si", 0.0, 0.3333, 0.4197], ["C", 1.0, 0.5, 0.4065], ["C", 0.1667, 0.8333, 0.4065], ["C", 0.0, 0.0, 0.4065], ["C", 0.1667, 0.3333, 0.4065], ["C", 0.3333, 0.6667, 0.4065], ["C", 0.3333, 0.1667, 0.4065], ["C", 0.5, 0.5, 0.4065], ["C", 0.6667, 0.8333, 0.4065], ["C", 0.5, 1.0, 0.4065], ["C", 0.6667, 0.3333, 0.4065], ["C", 0.8333, 0.6667, 0.4065], ["C", 0.8333, 0.1667, 0.4065], ["Si", 1.0, 0.5, 0.3664], ["Si", 0.1667, 0.8333, 0.3664], ["Si", 0.0, 0.0, 0.3664], ["Si", 0.1667, 0.3333, 0.3664], ["Si", 0.3333, 0.6667, 0.3664], ["Si", 0.3333, 0.1667, 0.3664], ["Si", 0.5, 0.5, 0.3664], ["Si", 0.6667, 0.8333, 0.3664], ["Si", 0.5, 1.0, 0.3664], ["Si", 0.6667, 0.3333, 0.3664], ["Si", 0.8333, 0.6667, 0.3664], ["Si", 0.8333, 0.1667, 0.3664], ["C", 0.1667, 0.6667, 0.3531], ["C", 0.3333, 0.0, 0.3531], ["C", 0.1667, 0.1667, 0.3531], ["C", 0.3333, 0.5, 0.3531], ["C", 0.5, 0.8333, 0.3531], ["C", 0.5, 0.3333, 0.3531], ["C", 0.6667, 0.6667, 0.3531], ["C", 0.8333, 0.0, 0.3531], ["C", 0.6667, 0.1667, 0.3531], ["C", 0.8333, 0.5, 0.3531], ["C", 0.0, 0.8333, 0.3531], ["C", 0.0, 0.3333, 0.3531], ["H", 0.1667, 0.6667, 0.3305], ["H", 0.3333, 0.0, 0.3305], ["H", 0.1667, 0.1667, 0.3305], ["H", 0.3333, 0.5, 0.3305], ["H", 0.5, 0.8333, 0.3305], ["H", 0.5, 0.3333, 0.3305], ["H", 0.6667, 0.6667, 0.3305], ["H", 0.8333, 0.0, 0.3305], ["H", 0.6667, 0.1667, 0.3305], ["H", 0.8333, 0.5, 0.3305], ["H", 0.0, 0.8333, 0.3305], ["H", 0.0, 0.3333, 0.3305], ["Si", 0.0026, 0.4997, 0.0074], ["Si", 0.1701, 0.8383, 0.9999], ["Si", 0.9976, 0.0047, 0.9976], ["Si", 0.17, 0.3339, 0.9998], ["Si", 0.344, 0.6678, 0.9974], ["Si", 0.328, 0.1659, 0.9982], ["Si", 0.5033, 0.4999, 0.0001], ["Si", 0.6712, 0.8409, 0.9999], ["Si", 0.4997, 0.002, 0.0], ["Si", 0.6604, 0.3308, 0.0013], ["Si", 0.8424, 0.6705, 0.9983], ["Si", 0.8349, 0.1784, 0.9983], ["C", 0.1713, 0.669, 0.0119], ["C", 0.3342, 0.0013, 0.0133], ["C", 0.1647, 0.1675, 0.0133], ["C", 0.3369, 0.5009, 0.0129], ["C", 0.5023, 0.836, 0.013], ["C", 0.4985, 0.3335, 0.0137], ["C", 0.6724, 0.6701, 0.0118], ["C", 0.8339, 0.0075, 0.0128], ["C", 0.6655, 0.1687, 0.0134], ["C", 0.8329, 0.4993, 0.0129], ["C", 0.0028, 0.8362, 0.0125], ["C", 0.0044, 0.3351, 0.0142], ["Si", 0.1682, 0.6673, 0.0535], ["Si", 0.3331, 0.0006, 0.0529], ["Si", 0.1663, 0.1666, 0.0527], ["Si", 0.3345, 0.4999, 0.0528], ["Si", 0.5006, 0.8337, 0.0528], ["Si", 0.4986, 0.3324, 0.0531], ["Si", 0.6683, 0.6679, 0.0525], ["Si", 0.8333, 0.0018, 0.0525], ["Si", 0.6656, 0.1659, 0.0531], ["Si", 0.8326, 0.4998, 0.054], ["Si", 0.0003, 0.8348, 0.0525], ["Si", 0.0009, 0.3323, 0.0541], ["C", 0.1667, 0.5, 0.0664], ["C", 0.3333, 0.8333, 0.0664], ["C", 0.1667, 1.0, 0.0664], ["C", 0.3333, 0.3333, 0.0664], ["C", 0.5, 0.6667, 0.0664], ["C", 0.5, 0.1667, 0.0664], ["C", 0.6667, 0.5, 0.0664], ["C", 0.8333, 0.8333, 0.0664], ["C", 0.6667, 1.0, 0.0664], ["C", 0.8333, 0.3333, 0.0664], ["C", 0.0, 0.6667, 0.0664], ["C", 0.0, 0.1667, 0.0664], ["Si", 0.1667, 0.5, 0.1065], ["Si", 0.3333, 0.8333, 0.1065], ["Si", 0.1667, 1.0, 0.1065], ["Si", 0.3333, 0.3333, 0.1065], ["Si", 0.5, 0.6667, 0.1065], ["Si", 0.5, 0.1667, 0.1065], ["Si", 0.6667, 0.5, 0.1065], ["Si", 0.8333, 0.8333, 0.1065], ["Si", 0.6667, 1.0, 0.1065], ["Si", 0.8333, 0.3333, 0.1065], ["Si", 0.0, 0.6667, 0.1065], ["Si", 0.0, 0.1667, 0.1065], ["C", 0.1667, 0.6667, 0.1198], ["C", 0.3333, 0.0, 0.1198], ["C", 0.1667, 0.1667, 0.1198], ["C", 0.3333, 0.5, 0.1198], ["C", 0.5, 0.8333, 0.1198], ["C", 0.5, 0.3333, 0.1198], ["C", 0.6667, 0.6667, 0.1198], ["C", 0.8333, 0.0, 0.1198], ["C", 0.6667, 0.1667, 0.1198], ["C", 0.8333, 0.5, 0.1198], ["C", 0.0, 0.8333, 0.1198], ["C", 0.0, 0.3333, 0.1198], ["Si", 0.1667, 0.6667, 0.1597], ["Si", 0.3333, 0.0, 0.1597], ["Si", 0.1667, 0.1667, 0.1597], ["Si", 0.3333, 0.5, 0.1597], ["Si", 0.5, 0.8333, 0.1597], ["Si", 0.5, 0.3333, 0.1597], ["Si", 0.6667, 0.6667, 0.1597], ["Si", 0.8333, 0.0, 0.1597], ["Si", 0.6667, 0.1667, 0.1597], ["Si", 0.8333, 0.5, 0.1597], ["Si", 0.0, 0.8333, 0.1597], ["Si", 0.0, 0.3333, 0.1597], ["C", 1.0, 0.5, 0.1729], ["C", 0.1667, 0.8333, 0.1729], ["C", 0.0, 0.0, 0.1729], ["C", 0.1667, 0.3333, 0.1729], ["C", 0.3333, 0.6667, 0.1729], ["C", 0.3333, 0.1667, 0.1729], ["C", 0.5, 0.5, 0.1729], ["C", 0.6667, 0.8333, 0.1729], ["C", 0.5, 1.0, 0.1729], ["C", 0.6667, 0.3333, 0.1729], ["C", 0.8333, 0.6667, 0.1729], ["C", 0.8333, 0.1667, 0.1729], ["Si", 1.0, 0.5, 0.2129], ["Si", 0.1667, 0.8333, 0.2129], ["Si", 0.0, 0.0, 0.2129], ["Si", 0.1667, 0.3333, 0.2129], ["Si", 0.3333, 0.6667, 0.2129], ["Si", 0.3333, 0.1667, 0.2129], ["Si", 0.5, 0.5, 0.2129], ["Si", 0.6667, 0.8333, 0.2129], ["Si", 0.5, 1.0, 0.2129], ["Si", 0.6667, 0.3333, 0.2129], ["Si", 0.8333, 0.6667, 0.2129], ["Si", 0.8333, 0.1667, 0.2129], ["C", 0.1667, 0.6667, 0.2263], ["C", 0.3333, 0.0, 0.2263], ["C", 0.1667, 0.1667, 0.2263], ["C", 0.3333, 0.5, 0.2263], ["C", 0.5, 0.8333, 0.2263], ["C", 0.5, 0.3333, 0.2263], ["C", 0.6667, 0.6667, 0.2263], ["C", 0.8333, 0.0, 0.2263], ["C", 0.6667, 0.1667, 0.2263], ["C", 0.8333, 0.5, 0.2263], ["C", 0.0, 0.8333, 0.2263], ["C", 0.0, 0.3333, 0.2263], ["H", 0.1667, 0.6667, 0.2489], ["H", 0.3333, 0.0, 0.2489], ["H", 0.1667, 0.1667, 0.2489], ["H", 0.3333, 0.5, 0.2489], ["H", 0.5, 0.8333, 0.2489], ["H", 0.5, 0.3333, 0.2489], ["H", 0.6667, 0.6667, 0.2489], ["H", 0.8333, 0.0, 0.2489], ["H", 0.6667, 0.1667, 0.2489], ["H", 0.8333, 0.5, 0.2489], ["H", 0.0, 0.8333, 0.2489], ["H", 0.0, 0.3333, 0.2489], ["O", 0.8179, 0.4142, 0.916], ["O", 0.6365, 0.6445, 0.9094], ["N", 0.9729, 0.6641, 0.6736], ["Mg", 0.5131, 0.1628, 0.8411], ["Mg", 0.153, 0.6554, 0.6368], ["O", 0.0129, 0.5227, 0.7534], ["Mg", 0.9231, 0.6074, 0.7791], ["O", 0.2467, 0.8106, 0.7874], ["O", 0.9837, 0.1655, 0.666], ["Mg", 0.5208, 0.0301, 0.8909], ["Mg", 0.4407, 0.5323, 0.7244], ["Mg", 0.5177, 0.8554, 0.9426], ["O", 0.7151, 0.559, 0.7884], ["O", 0.2898, 0.6003, 0.7317], ["O", 0.3452, 0.023, 0.8631], ["O", 0.7024, 0.0326, 0.6552], ["O", 0.165, 0.9904, 0.9141], ["Mg", 0.9686, 0.4801, 0.6862], ["Mg", 0.8592, 0.8148, 0.7449], ["Mg", 0.8423, 0.1674, 0.8907], ["Mg", 0.4794, 0.4996, 0.8858], ["Mg", 0.0955, 0.4191, 0.7343], ["O", 0.0184, 0.7838, 0.7516], ["O", 0.3371, 0.8479, 0.9134], ["Mg", 0.6116, 0.6558, 0.7727], ["Mg", 0.3994, 0.0448, 0.7426], ["Mg", 0.6608, 0.6502, 0.6364], ["N", 0.2299, 0.4223, 0.8235], ["Mg", 0.2126, 0.7002, 0.9437], ["Mg", 0.3368, 0.0145, 0.9409], ["Mg", 0.7647, 0.645, 0.6887], ["Mg", 0.8388, 0.0355, 0.9423], ["Mg", 0.6484, 0.8062, 0.8878], ["Mg", 0.5017, 0.3379, 0.6338], ["N", 0.1168, 0.2912, 0.7635], ["Mg", 0.2818, 0.668, 0.8898], ["Mg", 0.1996, 0.8763, 0.8873], ["Mg", 0.7064, 0.0251, 0.8391], ["Mg", 0.6418, 0.1703, 0.6402], ["Mg", 0.8495, 0.3305, 0.8393], ["Mg", 0.1428, 0.5352, 0.8358], ["O", 0.8258, 0.6577, 0.6149], ["Mg", 0.0113, 0.3434, 0.6394], ["Mg", 0.6621, 0.3464, 0.8848], ["Mg", 0.8136, 0.4912, 0.6411], ["Mg", 0.6584, 0.1705, 0.9422], ["O", 0.6586, 0.341, 0.9655], ["Mg", 0.9289, 0.1163, 0.7799], ["N", 0.1563, 0.3183, 0.617], ["O", 0.6727, 0.8436, 0.9649], ["O", 0.5841, 0.2626, 0.8042], ["N", 0.5061, 0.358, 0.858], ["Al", 0.8095, 0.4815, 0.9483], ["O", 0.0097, 0.3609, 0.865], ["O", 0.7117, 0.8436, 0.8461], ["Mg", 0.5027, 0.7316, 0.8337], ["Mg", 0.6707, 0.4556, 0.8269], ["O", 0.6623, 0.823, 0.6141], ["O", 0.1231, 0.5388, 0.9181], ["O", 0.272, 0.1043, 0.7622], ["Mg", 0.5147, 0.8578, 0.633], ["Mg", 0.8322, 0.9731, 0.6406], ["O", 0.2942, 0.8791, 0.7143], ["O", 0.4807, 0.1414, 0.6677], ["O", 0.6657, 0.3352, 0.614], ["O", 0.4879, 0.5015, 0.6143], ["N", 0.8428, 0.218, 0.9634], ["O", 0.829, 0.5222, 0.8594], ["N", 0.6685, 0.9844, 0.9117], ["Mg", 0.3371, 0.3221, 0.8343], ["Mg", 0.1641, 0.3092, 0.686], ["O", 0.7789, 0.8055, 0.6645], ["O", 0.8312, 0.3166, 0.6595], ["O", 0.501, 0.0068, 0.9649], ["O", 0.515, 0.1859, 0.9156], ["O", 0.9933, 0.1833, 0.9158], ["Mg", 0.3414, 0.4871, 0.9447], ["O", 0.5115, 0.4989, 0.9649], ["O", 0.5929, 0.2434, 0.7361], ["Mg", 0.8453, 0.852, 0.8165], ["N", 0.9851, 0.0009, 0.9626], ["O", 0.9895, 0.4907, 0.6148], ["N", 0.6889, 0.1816, 0.8634], ["O", 0.4403, 0.6609, 0.8726], ["N", 0.1619, 0.8258, 0.6171], ["Mg", 0.2925, 0.671, 0.6939], ["O", 0.9097, 0.3107, 0.7113], ["Mg", 0.98, 0.5075, 0.8879], ["N", 0.1669, 0.4978, 0.6683], ["O", 0.0003, 0.8008, 0.8174], ["Mg", 0.1763, 0.7185, 0.7463], ["Mg", 0.3126, 0.5013, 0.6348], ["Mg", 0.6533, 0.8485, 0.6893], ["Al", 0.4238, 0.8337, 0.7885], ["Mg", 0.0244, 0.8605, 0.9452], ["O", 0.1641, 0.1742, 0.8544], ["Mg", 0.1419, 0.137, 0.636], ["N", 0.8544, 0.6566, 0.9612], ["N", 0.9624, 0.5048, 0.813], ["Mg", 0.662, 0.9137, 0.7458], ["N", 0.5029, 0.9368, 0.8212], ["N", 0.8008, 0.8979, 0.777], ["O", 0.4551, 0.6843, 0.791], ["Mg", 0.4924, 0.9884, 0.6898], ["Mg", 0.4744, 0.3169, 0.9416], ["Mg", 0.4947, 0.3038, 0.6926], ["N", 0.358, 0.6694, 0.9619], ["N", 0.3196, 0.3155, 0.7108], ["Mg", 0.6784, 0.6774, 0.9481], ["O", 0.1748, 0.8339, 0.9647], ["Mg", 0.2971, 0.1755, 0.8847], ["Mg", 0.022, 0.3435, 0.9389], ["Mg", 0.1335, 0.9168, 0.7818], ["O", 0.5113, 0.9577, 0.761], ["N", 0.6205, 0.4755, 0.6651], ["N", 0.6908, 0.0433, 0.7108], ["O", 0.1682, 0.3423, 0.965], ["Al", 0.745, 0.2083, 0.7326], ["Al", 0.262, 0.2588, 0.7483], ["Mg", 0.9785, 0.3804, 0.7834], ["O", 0.329, 0.174, 0.6148], ["O", 0.9086, 0.1691, 0.8219], ["Al", 0.8246, 0.1647, 0.6816], ["Mg", 0.9965, 0.8186, 0.6398], ["O", 0.3458, 0.3512, 0.9145], ["Mg", 0.2941, 0.4745, 0.7839], ["N", 0.6549, 0.7159, 0.7255], ["Al", 0.0766, 0.266, 0.8426], ["O", 0.8003, 0.2024, 0.768], ["Mg", 0.6188, 0.1135, 0.7894], ["Mg", 0.1264, 0.8611, 0.692], ["Mg", 0.2901, 0.8709, 0.8335], ["O", 0.9806, 0.9842, 0.6143], ["Mg", 0.1509, 0.1625, 0.9389], ["O", 0.4332, 0.4297, 0.7637], ["Al", 0.9793, 0.6474, 0.8376], ["Mg", 0.5753, 0.3616, 0.7695], ["N", 0.1445, 0.6981, 0.8608], ["N", 0.3196, 0.1633, 0.9635], ["Mg", 0.3223, 0.0085, 0.637], ["N", 0.4967, 0.0138, 0.6154], ["O", 0.3348, 0.6707, 0.6147], ["O", 0.4511, 0.8038, 0.6719], ["O", 0.1525, 0.9957, 0.662]]}, "definitions": "The barrier for holes is the channel's valence edge less the insulator's, and that for electrons is the insulator's conduction edge less the channel's. By our own rule, the glass's valence edge passes over one filled level for every 20 anions, which in oxides usually puts it 0.2 to 0.7 eV under the highest, and with nitrogen can put it further. Its conduction edge passes over up to as many empty levels that are spread over fewer than ten atoms.", "run_times": ["r²SCAN and HSE06 on the channel's crystal (8 atoms): 8 s on 16 vCPUs (Intel Xeon).", "melt, quench and vibrations of the glass with PET-MAD, 6 runs (134 atoms): 2,423 to 3,754 s each on 4 vCPUs (AMD EPYC).", "r²SCAN relaxation of the glass in the DFT code, 6 runs (134 atoms): 87 to 410 s each on 16 vCPUs (AMD EPYC, Intel Xeon).", "levels of the glass in the DFT code, once with HSE06 and twice with dielectric-dependent PBE0, 6 runs (134 atoms): 438 to 1,055 s each on 16 vCPUs (Intel Xeon).", "melt and quench of the insulator on the channel with PET-MAD, 10 runs (312 atoms): 592 to 1,809 s each on 16 vCPUs (AMD EPYC, Intel Xeon).", "r²SCAN relaxation of the stack in the DFT code, 10 runs (408 atoms): 209 to 446 s each on 16 vCPUs (AMD EPYC, Intel Xeon)."]}